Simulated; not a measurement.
{"formula": "YMoB3", "space_group": "P2_1/m", "property": "Bader charges", "method": {"name": "r²SCAN, with Bader's analysis of the density", "program": "our DFT code", "known_error": "In our tests on over 100 crystals, our DFT code's and VASP's mean charges of an element differed by 0.01 e in the median, and by about 0.3 e at most, in perchlorates, where our DFT code's match a calculation with all the electrons."}, "notes": ["Sites are numbered by element in the order of the structure's list, and are given only where an element's atoms differ by 0.05 e or more.", "A Bader charge is not an oxidation state: in a salt it's usually smaller, and in an alloy it also counts how the atoms share the space.", "Our own script averages the atoms' charges, and gives any maximum of the density on a bond between two like atoms of a non-metal or metalloid to those atoms.", "Electrons between the atoms, as in an electride, count as an atom's unless the density has a maximum there."], "values": {"mean_charges_e": {"Y": 1.53, "Mo": 0.66, "B": -0.73}, "charges_of_unlike_sites_e": {"B1": -0.91, "B2": -0.63, "B3": -0.65}, "mean_basin_volumes_Å3": {"Y": 14.2, "Mo": 14.7, "B": 9.6}}, "structure": {"cell": {"a": 5.433, "b": 3.162, "c": 6.852, "beta": 102.14}, "sites": [["Y", "2e", 0.1744, 0.25, 0.2096], ["Mo", "2e", 0.3123, 0.25, 0.7196], ["B", "2e", 0.581, 0.25, 0.0252], ["B", "2e", 0.5876, 0.25, 0.5039], ["B", "2e", 0.9163, 0.25, 0.5064]], "relaxed_in": "r²SCAN", "starting_structure": "a calculated one, made by putting other elements into a structure from the Materials Project or the Crystallography Open Database and relaxing it with the learned potential PET-OMat"}, "ground_state": {"method": "r²SCAN", "program": "our DFT code", "energy_above_hull_meV_per_atom": 0, "magnetic_order": "none"}, "run_times": {"this_property": ["Our DFT code, r²SCAN single point with Bader charges (10 atoms, 792 k-points): 11 s on 16 vCPUs (AMD EPYC)."]}}